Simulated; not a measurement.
{"formula": "VFeCoNi", "space_group": "Pmmm", "property": "electric field gradients and quadrupole couplings", "method": {"name": "r²SCAN", "program": "our DFT code", "known_error": "In our tests on 74 crystals, none a known magnet or with a U, 83 quadrupole couplings lay typically 10% from the measured ones, but small ones can be far off, and in four salts with nearly degenerate d orbitals Fe's Mössbauer splittings were mostly 1.6 to 3 times too large."}, "notes": ["The gradients are for atoms at rest. Vzz is the tensor's principal value of largest size. A coupling is the size of eQVzz/h, for the isotope's tabulated quadrupole moment Q (Stone, IAEA, INDC(NDS)-0833, 2021).", "The gradient at Ni is less sure than the known error says. In our repeats of gradients over 0.3 × 10²¹ V/m² that passed our other checks, our DFT code's and VASP's sizes differed by over a quarter at 17 of 48 sites of Ni and 12 of 44 of Ir, against 4% of all others.", "The gradients are those of the magnetic state, whose order, uneven filling of the orbitals or slight distortion can give a site a gradient or an asymmetry that the structure's symmetry forbids. Where it makes a site's atoms differ, the largest is given. An NQR line leaves out the hyperfine field of that order, which would split it.", "The remaining notes are on the crystal's structure and ground state.", "r²SCAN puts the magnetic metals Cr, Fe and Co too low in energy beside many of their compounds, so one that has been made can seem unstable, most of all where that element is among its competing phases.", "r²SCAN can give a metal moments that are too large, or that the real one lacks, and can choose the wrong order."], "caution": "Some of these results are doubtful; see the notes after them.", "structure": {"cell": {"a": 3.584, "b": 3.532, "c": 3.57}, "sites": [["V", "1a", 0, 0, 0], ["Fe", "1d", 0.5, 0, 0.5], ["Co", "1f", 0.5, 0.5, 0], ["Ni", "1g", 0, 0.5, 0.5]], "relaxed_in": "r²SCAN", "starting_structure": "a calculated one from the Alexandria database"}, "values": {"sites": {"V": {"Vzz_1e21_V_per_m2": 0.77, "asymmetry": 0.43, "Vzz_axis": "along b", "isotope": "51V", "quadrupole_coupling_size_MHz": 0.97, "highest_NQR_line_MHz": 0.204}, "Fe": {"Vzz_1e21_V_per_m2": -0.7, "asymmetry": 0.92}, "Co": {"Vzz_1e21_V_per_m2": -1.04, "asymmetry": 0.52, "isotope": "59Co", "quadrupole_coupling_size_MHz": 10.6, "highest_NQR_line_MHz": 2.2}, "Ni": {"Vzz_1e21_V_per_m2": -1.88, "asymmetry": 0.18, "isotope": "61Ni", "quadrupole_coupling_size_MHz": 7.37, "highest_NQR_line_MHz": 3.7}}}, "ground_state": {"method": "r²SCAN", "program": "our DFT code", "energy_above_hull_meV_per_atom": 83, "magnetic_order": "ferrimagnetic"}, "notes_on_the_results": {"notes": ["By Löwdin's projections, V's d orbitals hold 3.96 electrons, and dxy + dx²−y² − (dxz + dyz)/2 − dz² is +0.05, with z along the axis of Vzz. These counts move charge from anions to cations, so they compare only between sites with like neighbours, and to about 0.03 electron. A positive imbalance makes Vzz more positive, but uneven p orbitals, which aren't counted, often outweigh it.", "At Fe, Co and Ni, a coarser mesh of k-points may change the gradient by up to a quarter, or by 0.04 × 10²¹ V/m² where it is small.", "Where the asymmetry is near 1, Vzz's sign and axis say little."]}, "run_times": {"this_property": ["Our DFT code, r²SCAN single point with electric field gradients, 2 runs (4 atoms, spin-polarised): 79 s (8,192 k-points) and 3.3 min (21,296 k-points) on 16 vCPUs (AMD EPYC).", "Our DFT code, r²SCAN single point (4 atoms, 4,394 k-points, spin-polarised): 54 s on 16 vCPUs (AMD EPYC).", "Together these used 88 vCPU-minutes."]}}